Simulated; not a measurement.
{"material": "Si₀.₀₆₂₅Ge₀.₉₃₇₅/Si₀.₃₇₅Ge₀.₆₂₅ on Si₀.₂₅Ge₀.₇₅(001)", "family": "junctions of silicon, germanium and tin", "design": {"substrate": "Si0.25Ge0.75", "face": "001", "first": "Si0.0625Ge0.9375", "second": "Si0.375Ge0.625"}, "junction": "Si₀.₀₆₂₅Ge₀.₉₃₇₅/Si₀.₃₇₅Ge₀.₆₂₅ on Si₀.₂₅Ge₀.₇₅(001)", "substrate": "Si0.25Ge0.75", "face": "001", "method": "VASP. Each layer is strained to the substrate's lattice and relaxed in r²SCAN+rVV10. Its band edges are HSE06's, plus the shift that spin–orbit coupling gives the valence edge in r²SCAN. A superlattice of the two, relaxed in r²SCAN, lines them up. An alloy's conduction edge is the centre of its lowest unfolded valley. Its valence edge comes from the centre of its cell's three top levels, split again by the standard three-band formula, with its parents' calculated splitting under this strain and the cell's own strength of spin–orbit coupling.", "check_against_measurements": {"summary": "Against 19 measured junctions on (001), the barrier for holes missed by 0.10 eV on average, which passed narrowly. Most were measured by only one laboratory each, 17 have pure silicon as one side, and only three differ in tin, by up to 10%. The four barriers for electrons all join silicon to alloys with at most 35% germanium, so those in germanium-rich or tin alloys are unchecked, as are junctions of germanium with its tin alloys, the (110) face and the gaps.", "properties": {"barrier for holes": {"bar": "met", "least_change_taken_as_resolved": "0.2 eV"}, "barrier for electrons": {"bar": "missed, with only four measured junctions against the six needed, though those were 0.05 eV off on average", "least_change_taken_as_resolved": "0.2 eV"}}}, "limits": "The atoms are at rest and the interfaces abrupt. Each layer is taken as coherent and uniform, whether or not it could be grown so. This method's gaps are mostly too small, by up to about 0.3 eV in cubic III–V compounds, 0.5 in cubic II–VI ones and 0.9 in ZnO, so it can close a narrow gap that is really open. Against the centre of the top levels in cells of 256 atoms, in r²SCAN without spin–orbit coupling, an alloy's valence edge was mostly within 0.04 eV, but up to 0.12 too low in alloys of very unlike anions, whose highest, partly localised level lay up to 0.18 above it. The small cell also mixes the valleys, so the conduction edge can lie 0.3 eV above the cell's lowest level, and is then uncertain by about 0.1.", "definition": "A barrier is the step in energy that a carrier meets in passing from the first layer into the second, as the mean of the superlattice's two interfaces. For electrons it is the second layer's conduction edge less the first's, and for holes the first layer's valence edge less the second's.", "barriers_eV": {"HSE06": {"electrons": -0.183, "holes": 0.232}, "HSE06 with spin–orbit coupling": {"electrons": -0.183, "holes": 0.273}}, "alignment_as_calculated": "of type II, with electrons in the second layer and holes in the first, whose edges lie 0.60 eV apart, though its smaller barrier is near enough to zero for the method's error to change the type", "first_layer": {"material": "Si0.0625Ge0.9375", "cell": "one special quasirandom structure of 32 atoms", "unstrained_a_by_Vegards_law_A": 5.637, "mean_strain_in_plane_percent": -0.73, "strain_along_growth_axis_percent": 0.51, "mean_tensile_stress_in_plane_GPa": -1.1, "mean_bond_lengths_A": {"Ge–Ge": 2.438, "Si–Ge": 2.4}, "band_gap_eV": {"HSE06": 0.87, "HSE06 with spin–orbit coupling": 0.778}, "HSE06_valleys_above_conduction_edge_eV": {"L": [0.0, 0.0, 0.0, 0.0], "Δ": [0.09, 0.08, 0.19], "X": [0.27, 0.25, 0.33], "Γ": [0.27]}, "splitting_of_top_two_valence_bands_from_its_parents_under_this_strain_eV": 0.063, "small_cells_own_highest_level_above_the_valence_edge_eV": -0.002, "structure_before_relaxing": {"cell_A": [[7.914, 0.0, 0.0], [0.0, 7.914, 0.0], [0.0, 0.0, 11.352]], "symbols": ["Ge", "Si", "Ge", "Ge", "Ge", "Ge", "Ge", "Ge", "Ge", "Ge", "Ge", "Ge", "Ge", "Ge", "Ge", "Ge", "Ge", "Ge", "Ge", "Ge", "Ge", "Ge", "Ge", "Si", "Ge", "Ge", "Ge", "Ge", "Ge", "Ge", "Ge", "Ge"], "positions_A": [[0.0, 0.0, 0.709], [1.978, 0.0, 2.128], [1.978, 1.978, 3.547], [0.0, 1.978, 4.966], [0.0, 0.0, 6.385], [1.978, 0.0, 7.804], [1.978, 1.978, 9.223], [0.0, 1.978, 10.642], [0.0, 3.957, 0.709], [1.978, 3.957, 2.128], [1.978, 5.935, 3.547], [0.0, 5.935, 4.966], [0.0, 3.957, 6.385], [1.978, 3.957, 7.804], [1.978, 5.935, 9.223], [0.0, 5.935, 10.642], [3.957, 0.0, 0.709], [5.935, 0.0, 2.128], [5.935, 1.978, 3.547], [3.957, 1.978, 4.966], [3.957, 0.0, 6.385], [5.935, 0.0, 7.804], [5.935, 1.978, 9.223], [3.957, 1.978, 10.642], [3.957, 3.957, 0.709], [5.935, 3.957, 2.128], [5.935, 5.935, 3.547], [3.957, 5.935, 4.966], [3.957, 3.957, 6.385], [5.935, 3.957, 7.804], [5.935, 5.935, 9.223], [3.957, 5.935, 10.642]]}, "structure_after_relaxing": {"cell_A": [[7.914, 0.0, 0.0], [0.0, 7.914, 0.0], [0.0, 0.0, 11.331]], "symbols": ["Ge", "Si", "Ge", "Ge", "Ge", "Ge", "Ge", "Ge", "Ge", "Ge", "Ge", "Ge", "Ge", "Ge", "Ge", "Ge", "Ge", "Ge", "Ge", "Ge", "Ge", "Ge", "Ge", "Si", "Ge", "Ge", "Ge", "Ge", "Ge", "Ge", "Ge", "Ge"], "positions_A": [[0.027, 0.0, 0.732], [1.983, 0.004, 2.118], [1.979, 1.951, 3.517], [0.005, 1.974, 4.951], [0.0, 0.005, 6.38], [1.983, 0.005, 7.796], [2.006, 1.978, 9.23], [0.004, 1.974, 10.629], [0.0, 3.957, 0.708], [1.983, 3.953, 2.118], [1.983, 5.963, 3.511], [0.005, 5.94, 4.951], [0.005, 3.952, 6.374], [1.983, 3.952, 7.797], [1.979, 5.936, 9.206], [0.004, 5.94, 10.629], [3.93, 0.027, 0.708], [5.931, 0.004, 2.119], [5.935, 1.978, 3.541], [3.952, 1.974, 4.951], [3.957, 0.0, 6.374], [5.931, 0.005, 7.796], [5.908, 1.974, 9.236], [3.953, 1.974, 10.63], [3.956, 3.93, 0.685], [5.93, 3.953, 2.119], [5.931, 5.936, 3.536], [3.952, 5.94, 4.951], [3.952, 3.957, 6.368], [5.931, 3.952, 7.796], [5.935, 5.94, 9.211], [3.953, 5.94, 10.629]]}}, "second_layer": {"material": "Si0.375Ge0.625", "cell": "one special quasirandom structure of 32 atoms", "unstrained_a_by_Vegards_law_A": 5.568, "mean_strain_in_plane_percent": 0.5, "strain_along_growth_axis_percent": -0.59, "mean_tensile_stress_in_plane_GPa": 1.0, "mean_bond_lengths_A": {"Ge–Ge": 2.445, "Si–Ge": 2.403, "Si–Si": 2.371}, "band_gap_eV": {"HSE06": 0.919, "HSE06 with spin–orbit coupling": 0.869}, "HSE06_valleys_above_conduction_edge_eV": {"Δ": [0.14, 0.14, 0.0], "X": [0.24, 0.25, 0.11], "L": [0.31, 0.28, 0.31, 0.32], "Γ": [1.07]}, "splitting_of_top_two_valence_bands_from_its_parents_under_this_strain_eV": 0.048, "small_cells_own_highest_level_above_the_valence_edge_eV": 0.0, "structure_before_relaxing": {"cell_A": [[7.914, 0.0, 0.0], [0.0, 7.914, 0.0], [0.0, 0.0, 11.084]], "symbols": ["Si", "Ge", "Ge", "Ge", "Ge", "Ge", "Si", "Ge", "Si", "Ge", "Si", "Ge", "Ge", "Ge", "Ge", "Ge", "Si", "Si", "Si", "Ge", "Ge", "Ge", "Ge", "Si", "Si", "Ge", "Ge", "Si", "Ge", "Si", "Ge", "Si"], "positions_A": [[0.0, 0.0, 0.693], [1.978, 0.0, 2.078], [1.978, 1.978, 3.464], [0.0, 1.978, 4.849], [0.0, 0.0, 6.235], [1.978, 0.0, 7.62], [1.978, 1.978, 9.005], [0.0, 1.978, 10.391], [0.0, 3.957, 0.693], [1.978, 3.957, 2.078], [1.978, 5.935, 3.464], [0.0, 5.935, 4.849], [0.0, 3.957, 6.235], [1.978, 3.957, 7.62], [1.978, 5.935, 9.005], [0.0, 5.935, 10.391], [3.957, 0.0, 0.693], [5.935, 0.0, 2.078], [5.935, 1.978, 3.464], [3.957, 1.978, 4.849], [3.957, 0.0, 6.235], [5.935, 0.0, 7.62], [5.935, 1.978, 9.005], [3.957, 1.978, 10.391], [3.957, 3.957, 0.693], [5.935, 3.957, 2.078], [5.935, 5.935, 3.464], [3.957, 5.935, 4.849], [3.957, 3.957, 6.235], [5.935, 3.957, 7.62], [5.935, 5.935, 9.005], [3.957, 5.935, 10.391]]}, "structure_after_relaxing": {"cell_A": [[7.914, 0.0, 0.0], [0.0, 7.914, 0.0], [0.0, 0.0, 11.071]], "symbols": ["Si", "Ge", "Ge", "Ge", "Ge", "Ge", "Si", "Ge", "Si", "Ge", "Si", "Ge", "Ge", "Ge", "Ge", "Ge", "Si", "Si", "Si", "Ge", "Ge", "Ge", "Ge", "Si", "Si", "Ge", "Ge", "Si", "Ge", "Si", "Ge", "Si"], "positions_A": [[-0.025, 0.001, 0.719], [1.99, -0.031, 2.048], [1.982, 1.982, 3.437], [-0.036, 1.978, 4.811], [0.004, 0.003, 6.235], [1.992, 0.027, 7.647], [2.01, 1.976, 9.04], [0.024, 1.979, 10.406], [0.003, 3.957, 0.704], [1.99, 3.989, 2.048], [2.008, 5.932, 3.458], [0.024, 5.934, 4.817], [-0.027, 3.953, 6.252], [1.992, 3.93, 7.645], [2.005, 5.938, 9.048], [-0.014, 5.936, 10.431], [3.982, 0.004, 0.67], [5.925, 0.025, 2.042], [5.931, 1.953, 3.408], [3.992, 1.978, 4.809], [3.952, -0.025, 6.197], [5.922, -0.008, 7.623], [5.904, 2.007, 9.011], [3.936, 1.98, 10.405], [3.953, 3.954, 0.656], [5.924, 3.93, 2.041], [5.906, 5.962, 3.43], [3.936, 5.934, 4.814], [3.984, 3.981, 6.214], [5.922, 3.965, 7.621], [5.907, 5.907, 9.018], [3.968, 5.935, 10.428]]}}, "superlattice_before_relaxing": {"cell_A": [[7.914, 0.0, 0.0], [0.0, 7.914, 0.0], [0.0, 0.0, 33.603]], "symbols": ["Ge", "Si", "Ge", "Ge", "Ge", "Ge", "Ge", "Ge", "Ge", "Ge", "Ge", "Ge", "Ge", "Ge", "Ge", "Ge", "Ge", "Ge", "Ge", "Ge", "Ge", "Ge", "Ge", "Si", "Ge", "Ge", "Ge", "Ge", "Ge", "Ge", "Ge", "Ge", "Ge", "Si", "Ge", "Ge", "Ge", "Ge", "Ge", "Ge", "Ge", "Ge", "Ge", "Ge", "Ge", "Ge", "Ge", "Ge", "Si", "Ge", "Ge", "Ge", "Ge", "Ge", "Si", "Ge", "Si", "Ge", "Si", "Ge", "Ge", "Ge", "Ge", "Ge", "Si", "Si", "Si", "Ge", "Ge", "Ge", "Ge", "Si", "Si", "Ge", "Ge", "Si", "Ge", "Si", "Ge", "Si", "Si", "Ge", "Ge", "Ge", "Si", "Ge", "Si", "Ge", "Si", "Si", "Si", "Ge", "Si", "Ge", "Ge", "Si"], "positions_A": [[0.027, 0.0, 0.732], [1.983, 0.004, 2.118], [1.979, 1.951, 3.517], [0.005, 1.974, 4.951], [0.0, 0.005, 6.38], [1.983, 0.005, 7.796], [2.006, 1.978, 9.23], [0.004, 1.974, 10.629], [0.0, 3.957, 0.708], [1.983, 3.953, 2.118], [1.983, 5.963, 3.511], [0.005, 5.94, 4.951], [0.005, 3.952, 6.374], [1.983, 3.952, 7.797], [1.979, 5.936, 9.206], [0.004, 5.94, 10.629], [3.93, 0.027, 0.708], [5.931, 0.004, 2.119], [5.935, 1.978, 3.541], [3.952, 1.974, 4.951], [3.957, 0.0, 6.374], [5.931, 0.005, 7.796], [5.908, 1.974, 9.236], [3.953, 1.974, 10.63], [3.956, 3.93, 0.685], [5.93, 3.953, 2.119], [5.931, 5.936, 3.536], [3.952, 5.94, 4.951], [3.952, 3.957, 6.368], [5.931, 3.952, 7.796], [5.935, 5.94, 9.211], [3.953, 5.94, 10.629], [0.027, 0.0, 12.063], [1.983, 0.004, 13.449], [1.979, 1.951, 14.848], [0.005, 1.974, 16.282], [0.0, 3.957, 12.039], [1.983, 3.953, 13.449], [1.983, 5.963, 14.842], [0.005, 5.94, 16.282], [3.93, 0.027, 12.039], [5.931, 0.004, 13.45], [5.935, 1.978, 14.873], [3.952, 1.974, 16.282], [3.956, 3.93, 12.016], [5.93, 3.953, 13.45], [5.931, 5.936, 14.867], [3.952, 5.94, 16.283], [7.889, 0.001, 17.716], [1.99, 7.883, 19.045], [1.982, 1.982, 20.433], [7.878, 1.978, 21.807], [0.004, 0.003, 23.232], [1.992, 0.027, 24.643], [2.01, 1.976, 26.037], [0.024, 1.979, 27.403], [0.003, 3.957, 17.701], [1.99, 3.989, 19.045], [2.008, 5.932, 20.454], [0.024, 5.934, 21.813], [7.887, 3.953, 23.249], [1.992, 3.93, 24.642], [2.005, 5.938, 26.045], [7.9, 5.936, 27.428], [3.982, 0.004, 17.667], [5.925, 0.025, 19.038], [5.931, 1.953, 20.404], [3.992, 1.978, 21.805], [3.952, 7.889, 23.193], [5.922, 7.906, 24.62], [5.904, 2.007, 26.008], [3.936, 1.98, 27.402], [3.953, 3.954, 17.652], [5.924, 3.93, 19.038], [5.906, 5.962, 20.427], [3.936, 5.934, 21.811], [3.984, 3.981, 23.211], [5.922, 3.965, 24.618], [5.907, 5.907, 26.015], [3.968, 5.935, 27.424], [7.889, 0.001, 28.786], [1.99, 7.883, 30.116], [1.982, 1.982, 31.504], [7.878, 1.978, 32.878], [0.003, 3.957, 28.772], [1.99, 3.989, 30.115], [2.008, 5.932, 31.525], [0.024, 5.934, 32.884], [3.982, 0.004, 28.738], [5.925, 0.025, 30.109], [5.931, 1.953, 31.475], [3.992, 1.978, 32.876], [3.953, 3.954, 28.723], [5.924, 3.93, 30.109], [5.906, 5.962, 31.497], [3.936, 5.934, 32.881]]}, "superlattice_after_relaxing": {"cell_A": [[7.914, 0.0, 0.0], [0.0, 7.914, 0.0], [0.0, 0.0, 33.603]], "symbols": ["Ge", "Si", "Ge", "Ge", "Ge", "Ge", "Ge", "Ge", "Ge", "Ge", "Ge", "Ge", "Ge", "Ge", "Ge", "Ge", "Ge", "Ge", "Ge", "Ge", "Ge", "Ge", "Ge", "Si", "Ge", "Ge", "Ge", "Ge", "Ge", "Ge", "Ge", "Ge", "Ge", "Si", "Ge", "Ge", "Ge", "Ge", "Ge", "Ge", "Ge", "Ge", "Ge", "Ge", "Ge", "Ge", "Ge", "Ge", "Si", "Ge", "Ge", "Ge", "Ge", "Ge", "Si", "Ge", "Si", "Ge", "Si", "Ge", "Ge", "Ge", "Ge", "Ge", "Si", "Si", "Si", "Ge", "Ge", "Ge", "Ge", "Si", "Si", "Ge", "Ge", "Si", "Ge", "Si", "Ge", "Si", "Si", "Ge", "Ge", "Ge", "Si", "Ge", "Si", "Ge", "Si", "Si", "Si", "Ge", "Si", "Ge", "Ge", "Si"], "positions_A": [[0.026, -0.004, 0.723], [1.98, -0.002, 2.112], [1.983, 1.953, 3.501], [0.002, 1.976, 4.934], [0.0, 0.011, 6.379], [1.983, 0.008, 7.8], [2.007, 1.979, 9.238], [0.006, 1.975, 10.639], [-0.008, 3.958, 0.683], [1.98, 3.956, 2.096], [1.974, 5.959, 3.507], [0.008, 5.938, 4.962], [0.004, 3.946, 6.375], [1.983, 3.949, 7.8], [1.979, 5.936, 9.21], [0.004, 5.94, 10.639], [3.927, -0.033, 0.708], [5.931, -0.015, 2.113], [5.929, 1.978, 3.518], [3.953, 1.975, 4.942], [3.955, 0.001, 6.371], [5.93, 0.007, 7.799], [5.907, 1.975, 9.245], [3.952, 1.976, 10.639], [3.961, 3.987, 0.668], [5.931, 3.971, 2.109], [5.938, 5.934, 3.549], [3.947, 5.938, 4.948], [3.951, 3.955, 6.367], [5.93, 3.95, 7.799], [5.935, 5.94, 9.217], [3.952, 5.94, 10.639], [0.028, 0.002, 12.073], [1.984, 0.005, 13.46], [1.977, 1.943, 14.868], [0.01, 1.968, 16.321], [0.003, 3.957, 12.055], [1.984, 3.954, 13.474], [1.987, 5.972, 14.863], [-0.005, 5.948, 16.291], [3.929, 0.031, 12.049], [5.931, 0.01, 13.46], [5.939, 1.977, 14.897], [3.949, 1.968, 16.311], [3.954, 3.928, 12.031], [5.931, 3.948, 13.464], [5.928, 5.939, 14.867], [3.963, 5.948, 16.306], [7.892, -0.01, 17.693], [1.982, 7.881, 19.043], [1.975, 1.988, 20.419], [7.878, 1.982, 21.801], [0.006, 0.005, 23.227], [1.994, 0.029, 24.64], [2.011, 1.977, 26.036], [0.023, 1.981, 27.402], [0.007, 3.969, 17.653], [1.982, 3.993, 19.024], [2.003, 5.929, 20.447], [0.026, 5.932, 21.815], [7.888, 3.952, 23.247], [1.994, 3.929, 24.639], [2.005, 5.938, 26.044], [7.898, 5.933, 27.427], [3.982, -0.001, 17.692], [5.936, 0.017, 19.033], [5.939, 1.957, 20.384], [3.993, 1.981, 21.784], [3.952, 7.892, 23.181], [5.921, 7.905, 24.613], [5.904, 2.006, 26.004], [3.938, 1.981, 27.4], [3.953, 3.96, 17.652], [5.935, 3.939, 19.014], [5.913, 5.958, 20.423], [3.936, 5.932, 21.8], [3.984, 3.979, 23.202], [5.922, 3.964, 24.613], [5.905, 5.905, 26.011], [3.97, 5.933, 27.423], [7.887, 0.002, 28.782], [1.992, 7.883, 30.104], [1.985, 1.973, 31.501], [7.885, 1.964, 32.881], [0.001, 3.956, 28.779], [1.993, 3.987, 30.119], [2.011, 5.94, 31.518], [0.026, 5.947, 32.874], [3.985, 0.005, 28.732], [5.923, 0.027, 30.107], [5.927, 1.943, 31.489], [3.983, 1.964, 32.894], [3.956, 3.952, 28.727], [5.922, 3.927, 30.123], [5.902, 5.97, 31.499], [3.932, 5.947, 32.887]]}, "run_times": ["r²SCAN+rVV10 relaxation of a strained layer in VASP, 2 runs (32 atoms): 1,103 to 2,419 s each on 16 vCPUs (AMD EPYC).", "r²SCAN and HSE06 levels of a strained layer in VASP, 2 runs (32 atoms): 2,296 to 2,617 s each on 16 vCPUs (AMD EPYC, Intel Xeon).", "r²SCAN levels of a strained layer, without and with spin–orbit coupling, in VASP, 2 runs (32 atoms): 654 to 1,389 s each on 16 vCPUs (Intel Xeon).", "r²SCAN relaxation of the superlattice in VASP (96 atoms): 739 s on 60 vCPUs (Intel Xeon)."]}